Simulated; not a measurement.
{"formula": "Fe3Al2Si4", "space_group": "Cmcm", "property": "Seebeck coefficient against doping and temperature", "of": {"carriers": "holes"}, "method": {"name": "Boltzmann equation at a constant relaxation time, on HSE06's bands with spin–orbit coupling, as our own script fitted them to its levels and r²SCAN's", "program": "The DFT code and BoltzTraP2 26.3.1", "known_error": "In our tests on five undoped semimetals at 300 K, it had the wrong sign in two, and missed the measured coefficients by 8 to 79 μV/K, while it gave another, Fe₂VAl, a false gap of about 1 eV. In later tests with the DFT code on ScAs and WSi₂, whose bands overlap by over 1 eV, it had the right signs, and missed their small coefficients by up to 7 μV/K. Our only test on a doped crystal whose bands overlap by over 0.1 eV in r²SCAN was Cu₃SbSe₄, which is really a semiconductor, and there it missed measured coefficients by up to 370 μV/K."}, "notes": ["Each mass is that of one parabolic band with as many holes and the same conductivity or Seebeck coefficient. Those are of the holes alone, and count the undoped crystal's own among them. The Seebeck mass is null where no such band was found.", "While one sign of carrier conducts, the coefficient depends on how the relaxation time changes with energy, and not on its length. The second set of values has scattering in proportion to the density of states, which in doped crystals missed measurements by more, nearly always falling short, and sometimes had the wrong sign. Among undoped semimetals it had the measured sign in CoSi, NbP, NbAs, TaAs and ScAs, but on r²SCAN's bands not in Fe₂VAl.", "Doping only moves the Fermi level in the static crystal's bands, which is crude at 10²¹ per cm³. Phonon drag and polarons are left out, and whether the crystal can be so doped or so heated isn't calculated.", "The remaining notes are on the crystal's structure and ground state.", "r²SCAN puts the magnetic metals Cr, Fe and Co too low in energy beside many of their compounds, so one that has been made can seem unstable, most of all where that element is among its competing phases."], "caution": "Some of these results are doubtful; see the notes after them.", "values": {"seebeck_coefficient_microvolt_per_K": null}, "structure": {"cell": {"a": 3.626, "b": 12.121, "c": 9.977}, "sites": [["Fe", "4c", 0, 0.1471, 0.25], ["Fe", "8f", 0, 0.35, 0.1258], ["Al", "8f", 0, 0.4425, 0.6097], ["Si", "4c", 0, 0.7585, 0.25], ["Si", "4c", 0, 0.9539, 0.25], ["Si", "8f", 0, 0.1809, 0.0134]], "relaxed_in": "r²SCAN", "starting_structure": "a measured one from the Crystallography Open Database"}, "ground_state": {"method": "r²SCAN", "program": "dft", "energy_above_hull_meV_per_atom": 26, "magnetic_order": "none"}, "notes_on_the_results": {"notes": ["The fit to HSE06's levels misses by more than our check allows. So the figures are only a guide, and aren't counted as this crystal's values.", "The bands are r²SCAN's, corrected by a fit to HSE06's own levels at 65 k-points. Near the edges the fit misses a point that is left out of it by about 40 meV, on average.", "The bands have an overlap of 2.43 eV, against an overlap of 1.65 eV in r²SCAN with spin–orbit coupling. A narrow gap or an overlap can change much with the method, and these results with it.", "Within 0.3 eV of their top, the valence bands have maxima at a point near k = (0, 0.63, 0) (2 valleys). Here k is in the reciprocal axes of the conventional cell. Near the valence band's top the fit misses one of HSE06's own levels by 84 meV, so a valley there may be only the fit's, and the holes' masses and coefficients may be well off. Near the conduction band's bottom the fit misses one of HSE06's own levels by 97 meV. Valleys with a barrier of under 15 meV between them count as one.", "BoltzTraP2 interpolated the bands from 762 k-points that symmetry leaves distinct, and misses further points in and around the overlap by about 8 meV.", "If the real crystal has a gap, even HSE06 may leave it too narrow or closed, since the structure was relaxed without one, which can move the bonds that set it.", "The undoped crystal's own electrons and holes change the coefficient by 10 μV/K or more up to 10²¹ per cm³ at 300 K, up to 10²¹ at 600 K and up to 10²¹ at 900 K, and the second set's often at heavier doping and lower temperature too. Those values, of which some even have their sign reversed, hang on the overlap, and on giving electrons and holes the same relaxation time.", "The undoped values hang on the overlap, and the coefficient above all on the assumption that electrons and holes have the same relaxation time.", "The values without an axis are for grains of all orientations side by side. It can conduct under 5% as well along b and along c as it does at best, so the coefficient there is of little use, and a few carriers of the other sign can set it.", "No doping that was calculated gives the coefficient the carriers' own sign, so they have no power factor."]}, "run_times": {"this_property": ["r²SCAN+SOC single point with band energies, 15 runs (18 atoms, 288 k-points): from 1.8 min (bands at 11 k-points) to 3.4 min (bands at 86 k-points) on 16 vCPUs (AMD EPYC), summing to 42 min.", "Gaussian-process model of a hybrid's correction to the bands, 5 runs: 2 s each on 4 vCPUs (AMD EPYC), summing to 10 s.", "HSE06+SOC single point with band energies, 5 runs (18 atoms, 24 k-points, light settings): from 11 min (bands at 9 k-points) to 16 min (bands at 12 k-points) on 16 vCPUs, summing to 67 min.", "BoltzTraP2, band interpolation and Boltzmann transport (18 atoms, 34 bands, 762 irreducible k-points): 32 s on 4 vCPUs (AMD EPYC).", "BoltzTraP2, band interpolation and search for valleys (18 atoms, 34 bands, 762 irreducible k-points): 16 s on 4 vCPUs (AMD EPYC).", "Together these used 29 vCPU-hours."]}}